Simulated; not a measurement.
{"formula": "La3ZnAlS7", "space_group": "P6_3", "property": "effective masses", "method": {"name": "r²SCAN without spin–orbit coupling or phonons, as the bare bands' conductivity masses, averaged over each edge's carriers at 300 K", "program": "The DFT code and BoltzTraP2 26.3.1", "known_error": "In our tests against HSE06 with spin–orbit coupling, r²SCAN's mean masses were 8% off for the electrons of 12 semiconductors and 13% off for the holes of nine, which were mostly too light."}, "notes": ["A carrier's mass is the harmonic mean over directions.", "The distance to the next band is the least at one k-point, among the states within 0.1 eV of the edge.", "Coordinates of k are in the reciprocal axes of the conventional cell.", "The remaining notes are on the crystal's structure and ground state.", "The gap in r²SCAN is typically 20 to 30% too narrow, by our tests."], "caution": "The crystal's structure or ground state is in some doubt; see the notes after the results.", "values": {"electron_mass_mₑ": 1.2, "electron_masses_by_direction_mₑ": {"in the ab plane": 0.91, "along c": 3.0}, "electron_density_of_states_mass_mₑ": 2.3, "effective_density_of_conduction_states_at_300_K_per_cm3": 8.8e+19, "conduction_bottom_at": "K", "distance_to_the_next_conduction_band_eV": 0.14, "hole_mass_mₑ": 1.4, "hole_masses_by_direction_mₑ": {"in the ab plane": 1.3, "along c": 1.6}, "hole_density_of_states_mass_mₑ": 2.0, "effective_density_of_valence_states_at_300_K_per_cm3": 7e+19, "valence_top_at": "near k = (0, 0, 0.05)", "distance_to_the_next_valence_band_eV": 0.0}, "structure": {"cell": {"a": 10.277, "c": 6.118}, "sites": [["La", "6c", 0.1377, 0.3752, 0], ["Zn", "2a", 0, 0, 0.0635], ["Al", "2b", "1/3", "2/3", 0.4189], ["S", "2b", "1/3", "2/3", 0.7827], ["S", "6c", 0.0927, 0.2486, 0.5334], ["S", "6c", 0.1037, 0.5831, 0.2723]], "relaxed_in": "r²SCAN", "starting_structure": "a calculated one from the Materials Project"}, "ground_state": {"method": "r²SCAN", "program": "dft", "energy_above_hull_meV_per_atom": 7, "magnetic_order": "none"}, "notes_on_the_results": {"notes": ["The remaining notes are on the crystal's structure and ground state.", "The crystal's relaxation moved far from the starting structure."]}, "run_times": {"this_property": ["r²SCAN single point with band energies, 6 runs (24 atoms, 36 k-points): from 14 s (bands at 16 k-points) to 1.9 min (bands at 320 k-points) on 16 vCPUs, summing to 6.4 min.", "r²SCAN single point with band energies (24 atoms, 36 k-points, bands at 1 k-point): 22 s on 4 vCPUs (AMD EPYC).", "BoltzTraP2, band interpolation and Boltzmann transport (24 atoms, 9 bands, 298 irreducible k-points): 9 s on 4 vCPUs (AMD EPYC).", "Together these used 1.7 vCPU-hours."]}}